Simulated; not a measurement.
{"formula": "Ti3Mn2Fe", "space_group": "P4/mmm", "property": "magnetocrystalline anisotropy and orbital moments", "method": {"name": "r²SCAN with spin–orbit coupling, in the projected form, by second variation, summed by tetrahedra", "program": "dft", "known_error": "On 20 ferromagnetic metals in our tests, given their measured structures and orders, it had the measured easy direction for 16 and the anisotropy constant within a factor of two for 10, but another order can reverse its sign. r²SCAN has no unique form for spins that can tilt. On 60 random magnets with small cells, in the DFT code but with smearing, older PAW data and coarser k-meshes, the spin–orbit part in its multicollinear form, which we trust less, differed from the projected form's by a median of 21%, and had the other sign for 6. In the projected form, second variation came within 10% of self-consistent runs for 56 of the 58 of those that had both."}, "notes": ["The anisotropy field is 2K/M, the magnetic hardness is √(K/μ₀M²), and the bound on the energy product is for a coercivity as large as that field.", "The anisotropy is for 0 K, and includes the dipolar energy. We haven't tested the orbital moments against measurements.", "An element's sites are numbered as they come in the structure.", "The remaining notes are on the crystal's structure and ground state.", "r²SCAN puts the magnetic metals Cr, Fe and Co too low in energy beside many of their compounds, so one that has been made can seem unstable, most of all where that element is among its competing phases.", "r²SCAN can give a metal moments that are too large, or that the real one lacks, and can choose the wrong order."], "structure": {"cell": {"a": 3.004, "c": 9.026}, "sites": [["Ti", "1a", 0, 0, 0], ["Ti", "2g", 0, 0, 0.3377], ["Mn", "2h", 0.5, 0.5, 0.1666], ["Fe", "1d", 0.5, 0.5, 0.5]], "relaxed_in": "r²SCAN", "starting_structure": "a calculated one from the Alexandria database"}, "values": {"anisotropy_constant_MJ_per_m3": 0.038, "anisotropy_energy_meV_per_magnetic_atom": 0.0064, "easy_axis": "c", "direction_is_clear_of_the_k_point_error": true, "anisotropy_field_T": 0.32, "magnetic_hardness_parameter": 0.74, "bound_on_the_energy_product_kJ_per_m3": 17, "spin_magnetisation_T": 0.3, "orbital_moments_μB": {"spins along c": {"Ti1": -0.01, "Ti2": -0.013, "Mn": 0.011, "Fe": 0.03}, "spins along a": {"Ti1": -0.011, "Ti2": -0.013, "Mn": 0.011, "Fe": 0.03}}}, "ground_state": {"method": "r²SCAN", "program": "dft", "energy_above_hull_meV_per_atom": 5, "magnetic_order": "ferrimagnetic"}, "notes_on_the_results": {"notes": ["Spin–orbit coupling is added to the collinear state by second variation. In r²SCAN the spin moments within atomic spheres are Ti1 −0.83, Ti2 −0.79, Mn 2.03, Fe 1.53 μB. The magnetic atoms are taken to be those of Mn and Fe.", "The easy axis is c. Spins at right angles to it, along a, cost 0.0064 meV per magnetic atom more, so K = 0.0378 MJ/m³, to within about 0.0043 from the k-points and how they are summed.", "In meV per magnetic atom, the energy along a less that along c is made of +0.0078 from spin–orbit coupling in second variation with smearing, +0.0004 from removing the smearing and −0.0017 from the dipolar fields between the atoms (without a sample's shape). Half the change in each element's spin–orbit energy is Ti +0.0012, Mn +0.0057, Fe +0.0006. That splits what two elements cause together equally between them, and would add up to the first part if second order were exact.", "Orbital moments are means over a site's atoms, projected on orthogonalised (Löwdin) atomic orbitals, in second variation, and positive where parallel to the atom's spin.", "The dipolar part is summed over the spin density of the run without spin–orbit coupling. It leaves out each atom's field on itself, taking an atom to be all the points that lie nearest to it. With touching spheres as the atoms, it would be −0.0018 meV per magnetic atom, in place of −0.0017.", "In its projected form, r²SCAN sees the spin density only along the direction that is being tested, so a tilt of the spins away from that direction has no exchange field.", "The finest k-mesh has 3,456 points. The directions' energies are summed on it by tetrahedra, which have no smearing but converge more slowly with the k-mesh. The density, the spin and orbital moments and the elements' shares have a Gaussian smearing of 0.1 eV. The PAW data and the cutoff, of 561 eV, are the defaults of the DFT code."]}, "run_times": {"this_property": ["r²SCAN single point (6 atoms, 432 k-points, spin-polarised): 19 s on 4 vCPUs (Intel Xeon).", "NumPy and SciPy, dipolar sum over the spin density: 4 s on 4 vCPUs (Intel Xeon).", "r²SCAN single point with force-theorem magnetic anisotropy, continued from the converged state (6 atoms, 432 k-points, 3,456-point k-mesh for the non-self-consistent bands, spin-polarised): 2.4 min on 4 vCPUs (Intel Xeon).", "Together these used 11 vCPU-minutes."]}}